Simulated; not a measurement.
{"formula": "Rb2NbS3", "space_group": "P-1", "property": "band gap", "method": {"name": "HSE06, without phonons or spin–orbit coupling, but for the values that name the coupling", "program": "dft", "known_error": "In our tests on 150 semiconductors to which it gave 1 to 4 eV, HSE06 missed the measured gap by 0.3 eV on average, and was up to about 1 eV too narrow in ionic ones."}, "notes": ["Coordinates of k are in the reciprocal axes of the conventional cell."], "structure": {"cell": {"a": 7.019, "b": 7.513, "c": 8.509, "alpha": 74.02, "beta": 68.73, "gamma": 65.91}, "sites": [["Rb", "2i", 0.083, 0.1946, 0.1464], ["Rb", "2i", 0.3393, 0.5659, 0.3075], ["Nb", "2i", 0.3748, 0.053, 0.6714], ["S", "2i", 0.16, 0.3676, 0.7219], ["S", "2i", 0.2708, 0.944, 0.4881], ["S", "2i", 0.3921, 0.823, 0.9093]], "relaxed_in": "r²SCAN+rVV10", "starting_structure": "a calculated one from the Open Quantum Materials Database"}, "values": {"band_gap_eV": 1.94, "gap_type": "indirect", "valence_top_at": "zone-boundary point k = (0.5, 0.5, 0)", "conduction_bottom_at": "Γ", "least_direct_gap_eV": 2.15, "least_direct_gap_at": "zone-boundary point k = (0.5, 0.5, 0.5)", "band_gap_with_spin_orbit_eV": 1.94}, "ground_state": {"method": "r²SCAN+rVV10", "program": "dft", "energy_above_hull_meV_per_atom": 31, "band_gap_eV": 1.22, "magnetic_order": "none"}, "notes_on_the_results": {"notes": ["Spin–orbit coupling doesn't change the gap in r²SCAN on this structure, and so is taken not to change HSE06's."]}, "run_times": {"this_property": ["HSE06 single point with band energies (12 atoms, 48 k-points, bands at 7 k-points): 14 s on 32 vCPUs (AMD EPYC).", "r²SCAN single point (12 atoms, 36 k-points): 19 s on 4 vCPUs (Intel Xeon).", "r²SCAN single point (12 atoms, 120 k-points): 12 s on 16 vCPUs (Intel Xeon).", "r²SCAN single point with band energies, 2 runs (12 atoms, 36 k-points): 7 s (bands at 131 k-points) and 10 s (bands at 90 k-points) on 16 vCPUs.", "r²SCAN single point with band energies (12 atoms, 36 k-points, bands at 15 k-points): 15 s on 4 vCPUs (Intel Xeon).", "r²SCAN+SOC single point with band energies (12 atoms, 36 k-points, with a search for the band edges over many further k-points): 15 s on 16 vCPUs (Intel Xeon).", "Together these used 21 vCPU-minutes.", "Of these, the runs added for a study of the band edges with spin–orbit coupling (methods run: r²SCAN, r²SCAN+SOC) used 14 vCPU-minutes.", "A calculation may also rest on runs that weren't added for it."]}}